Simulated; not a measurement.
{"formula": "Na2CeNpCl8", "space_group": "P-1", "property": "magnetic ground state among collinear orders", "method": {"name": "r²SCAN+U (U = 1 eV on Ce and 1 eV on Np)", "program": "dft", "known_error": "Our tests don't give its error for the magnetic order of a compound of Np or Pu, and it can choose the wrong order, or give one to a crystal that really has none."}, "notes": ["The moments are spins alone, and a site's is that within a sphere whose radius is about 0.4 of its atom's shortest bond.", "The values with spin–orbit coupling rest on a further run, with no atom moved and the spins started along c. All the others leave it out. A small change in Ce's spin doesn't show that the coupling matters little.", "The moments on neptunium are the spins alone, without the orbital moment, which opposes the spin and is usually as large or larger. The real moments on neptunium, and their order, may be quite different, or they may vanish.", "In our tests on UO₂, CeO₂ and CeF₃, the gap in r²SCAN+U was about 1 to 3 eV too narrow (against the measured gaps in Chen and Kaltsoyannis, J. Phys. Chem. C 126, 11426, 2022; Lukens et al., Chemical Science, 2023; and Itoh et al., Journal of Luminescence, 2009).", "With spin–orbit coupling a gap in r²SCAN+U is usually too narrow, so it needn't be nearer the real one than the gap without."], "caution": "Some of these results are doubtful; see the notes after them.", "structure": {"cell": {"a": 6.358, "b": 6.531, "c": 8.589, "alpha": 90.54, "beta": 90.58, "gamma": 91.99}, "sites": [["Na", "2i", 0.4992, 0.4986, 0.7491], ["Ce", "1a", 0, 0, 0], ["Np", "1b", 0, 0, 0.5], ["Cl", "2i", 0.2198, 0.8331, 0.7488], ["Cl", "2i", 0.2247, 0.8389, 0.2521], ["Cl", "2i", 0.2724, 0.328, 0.4958], ["Cl", "2i", 0.2738, 0.3278, 0.9984]], "relaxed_in": "r²SCAN+U (U = 1 eV on Ce and 1 eV on Np)", "starting_structure": "a calculated one from the Alexandria database"}, "values": {"magnetic_order": "ferromagnetic", "kind_of_order_is_decided_in_this_method": false, "net_moment_μB_per_formula_unit": 5.0, "magnetisation_T": 0.16, "site_moments_μB": {"Ce": 0.99, "Np": 3.68}, "with_spin_orbit": {"sizes_of_spin_moments_μB": {"Ce": 0.98, "Np": 3.55}, "net_spin_moment_μB_per_formula_unit": 4.87}, "without_it_on_the_same_k_points": {"sizes_of_spin_moments_μB": {"Ce": 0.99, "Np": 3.68}, "net_spin_moment_μB_per_formula_unit": 5.0}, "list_of_orders": [{"order": "spins opposed in all of the Np–Np pairs at 6.36 Å, none at 6.53 Å and half of the Ce–Np pairs at 4.29 Å", "energy_meV_per_magnetic_atom": -31}, {"order": "spins opposed in all of the Np–Np pairs at 6.36 Å, all at 6.53 Å and none of the Ce–Np pairs at 4.29 Å", "energy_meV_per_magnetic_atom": -30}, {"order": "spins opposed in all of the Np–Np pairs at 6.36 Å, all at 6.53 Å and half of the Ce–Np pairs at 4.29 Å", "energy_meV_per_magnetic_atom": -29}, {"order": "parallel spins", "energy_meV_per_magnetic_atom": 0}]}, "ground_state": {"method": "r²SCAN+U", "program": "dft", "energy_above_hull_meV_per_atom": 61}, "notes_on_the_results": {"notes": ["By their coarse meshes of k-points, the list's energies can be several meV off.", "The magnetic order is undecided, since the lowest states are too close to rank with confidence. One of them has opposed spins and no net moment, and the values are for another.", "This is the lowest state found from 12 collinear starts. The list's distances and energies, per Ce or Np atom, are from rougher runs with fewer k-points, on the structure relaxed from parallel spins. With the full k-points, and relaxed only where that promised a gain, the best other state (spins opposed in all of the Np–Np pairs at 6.36 Å, all at 6.53 Å and none of Ce–Np at 4.29 Å) lies within 0.1 meV per Ce or Np atom of it. The list leaves out further states, from −29 up.", "The rougher runs and the final ones disagree by far more than their k-points explain, so they probably reached different fillings of the orbitals. So the differences from parallel spins in the list aren't couplings of the spins, and the order is in doubt.", "The electrons with a U may settle in several states, and this is the lowest that a search found in this cell. An order of f orbitals can distort a crystal far more here than it really does. The moment on Ce is the spin alone, without the orbital moment, which opposes the spin and is usually larger."]}}